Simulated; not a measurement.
{"formula": "NaAg2CeCl6", "space_group": "P2_1/c", "property": "orbital make-up of the electronic states", "method": {"name": "r²SCAN+U (U = 1 eV on Ce), with Löwdin's projections of the states", "program": "dft", "known_error": "We haven't tested it with a U on an f shell, and without a U another choice of orbitals often changes a share by 10 to 60% of itself, and typically moves a centre by 0.1 eV, or by 0.3 for an early metal's d and 0.7 for a metal's p."}, "notes": ["The DFT code projects the states on free atoms' orbitals, made orthogonal by Löwdin's method, and our own script averages over energy, so counts and shares are approximate.", "A shell's centre is the mean energy of the middle 80% of its filled states, over all its element's atoms, and its marks are the means around their 10% and 90% points. Its count includes its share of the bonds, so a formally empty shell has one too.", "Energies are from the valence-band top, and states are counted down to −12 eV, or −17 for Ce 5d and Cl 3p. A shell may have gaps between its marks, so its centre is a mean and needn't be a level. Weight in a distant band can pull a mark far out, and the centre too.", "The U lowers the filled states of the shell that it acts on and raises the empty ones, so these figures depend on its size.", "The shares of the highest filled and the lowest empty state are means over any states that are degenerate with them. Those within 0.3 eV can differ, since a flatter band nearby can outweigh that state.", "The rest of the states lies in shells that aren't named, such as most elements' outer s, or in no orbital, as between the atoms. Most metals' empty p shells aren't projected on, so their neighbours' counts and shares take in part of that weight.", "The d shell of Ce is wide enough to take in part of the neighbours' states, so its weight in the filled states can be too high.", "These states are calculated without spin–orbit coupling, which would split Ce 4f.", "The remaining notes are on the crystal's structure and ground state.", "In our tests on UO₂, CeO₂ and CeF₃, the gap in r²SCAN+U was about 1 to 3 eV too narrow (against the measured gaps in Chen and Kaltsoyannis, J. Phys. Chem. C 126, 11426, 2022; Lukens et al., Chemical Science, 2023; and Itoh et al., Journal of Luminescence, 2009).", "r²SCAN+U can choose the wrong magnetic order, or give one to a crystal that really has none."], "caution": "The crystal's structure or ground state is in some doubt; see the notes after the results.", "structure": {"cell": {"a": 6.988, "b": 7.071, "c": 12.471, "beta": 123.65}, "sites": [["Na", "2a", 0, 0, 0], ["Ag", "4e", 0.252, 0.0611, 0.7456], ["Ce", "2d", 0.5, 0, 0.5], ["Cl", "4e", 0.1196, 0.1011, 0.2542], ["Cl", "4e", 0.2312, 0.6662, 0.0716], ["Cl", "4e", 0.4216, 0.1645, 0.0819]], "relaxed_in": "r²SCAN+U (U = 1 eV on Ce)", "starting_structure": "a calculated one from the Alexandria database"}, "values": {"filled_shells": {"Ag 4d": {"electrons_per_atom": 9.9, "centre_eV": -2.38, "lower_mark_eV": -4.0, "upper_mark_eV": -1.2}, "Ce 5d": {"electrons_per_atom": 1.5, "centre_eV": null, "lower_mark_eV": null, "upper_mark_eV": -2.1}, "Ce 4f": {"electrons_per_atom": 1.2, "centre_eV": -0.19, "lower_mark_eV": -2.4, "upper_mark_eV": 0.0}, "Cl 3p": {"electrons_per_atom": 5.5, "centre_eV": -3.16, "lower_mark_eV": -4.3, "upper_mark_eV": -1.6}}, "shares_within_0.3_eV_of_the_valence_band_top_percent": {"Ce 4f": 100}, "shares_within_0.3_eV_of_the_conduction_band_bottom_percent": {"Ce 4f": 96, "Cl 3p": 3, "the rest": 1}, "shares_of_the_highest_filled_state_percent": {"Ce 4f": 100}, "shares_of_the_lowest_empty_state_percent": {"Ce 4f": 96, "Cl 3p": 3, "the rest": 1}, "other_spins_edge_below_the_valence_band_top_eV": 0.88, "other_spins_edge_above_the_conduction_band_bottom_eV": 0.5, "top_and_bottom_have_opposite_spins": false}, "ground_state": {"method": "r²SCAN+U", "program": "dft", "energy_above_hull_meV_per_atom": 46, "magnetic_order": "ferromagnetic", "kind_of_order_is_decided_in_this_method": false}, "notes_on_the_results": {"notes": ["Part of Ce 5d lies far down, among the s bands, which pull its lower mark down to −15.3 eV, and can pull its centre too, which comes out at −5.17 eV, so neither is given as a value.", "The remaining notes are on the crystal's structure and ground state.", "The magnetic order is undecided, since the lowest states are too close to rank with confidence.", "The electrons with a U may settle in several states, and this is the lowest that a search found in this cell."]}, "run_times": {"this_property": ["r²SCAN+U single point with density of states (20 atoms, 48 k-points, 384-point k-mesh for the density of states, spin-polarised): 3.7 min on 16 vCPUs (Intel Xeon)."]}}